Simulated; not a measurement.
{"formula": "BaAg2GeS4", "space_group": "I222", "property": "band gap under pressure", "method": {"name": "r²SCAN, from cells of slightly less and more volume with the shape and atoms relaxed, at 0 K", "program": "dft", "known_error": "In our tests of r²SCAN on nine mostly stiff crystals without moments, the gap's dE/d ln V was on average 1.0 eV from the measured one and its dE/dP 7 meV per GPa, though a soft crystal's error per GPa can be many times that."}, "notes": ["The remaining notes are on the crystal's structure and ground state.", "r²SCAN puts Cu's and Ag's filled d levels too high, so such a compound's gap is typically 0.6 to 1.1 eV too narrow, and can close."], "caution": "Some of these results are doubtful; see the notes after them.", "structure": {"cell": {"a": 6.743, "b": 7.038, "c": 8.059}, "sites": [["Ag", "4i", 0, 0, 0.3063], ["Ba", "2b", 0.5, 0, 0], ["Ge", "2d", 0, 0.5, 0], ["S", "8k", 0.1896, 0.315, 0.1577]], "relaxed_in": "r²SCAN", "starting_structure": "a calculated one from the Open Quantum Materials Database"}, "values": {"gap_slope_with_pressure_meV_per_GPa": -33.5, "gap_slope_with_log_volume_eV": 1.31, "least_direct_gap_slope_with_log_volume_eV": null, "hydrostatic_bulk_modulus_GPa": 39.1}, "ground_state": {"method": "r²SCAN", "program": "dft", "energy_above_hull_meV_per_atom": 0, "band_gap_eV": 1.08, "magnetic_order": "none"}, "notes_on_the_results": {"notes": ["With 2% less and more volume (steps of 0.02 in ln V), and the shape and atoms relaxed, the pressure changes by +0.83 and −0.73 GPa, which is a bulk modulus of 39.1 GPa. Each 1% of volume changes a by 0.00%, b by 0.54% and c by 0.46%.", "The r²SCAN gap changes by −23 meV when squeezed and by +29 meV when stretched, so dE/d ln V is 1.31 eV and dE/dP is −33.5 meV per GPa.", "The least direct gap changes by −26 meV when squeezed and by +35 meV when stretched. Those make no single slope. The squeezed side alone gives a dE/d ln V of 1.30 eV and the stretched side 1.75, and neither counts as a result."]}, "run_times": {"this_property": ["r²SCAN relaxation in a fixed cell, 6 runs (8 atoms, 192 k-points): from 8 s (1 step) to 16 s (4 steps) on 16 vCPUs (AMD EPYC), summing to 68 s.", "r²SCAN single point with band energies, 3 runs (8 atoms, 4×4×4 k-mesh): from 13 s (bands at 43 k-points) to 15 s (bands at 37 k-points) on 4 vCPUs (AMD EPYC), summing to 42 s.", "Together these used 21 vCPU-minutes."]}}